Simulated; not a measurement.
{"material": "amorphous Ta₀.₉La₀.₁O₂.₄ on monolayer MoS₂", "family": "amorphous insulators on monolayer channels", "design": {"channel": "MoS2", "host": "Ta", "guest": "La", "share": 0.1, "nitrogen": 0}, "what": "one periodic stack of amorphous Ta₀.₉La₀.₁O₂.₄ and monolayer MoS₂, with two interfaces", "formula": "La3Mo12Ta27H8O76S24", "method": "A stack is periodic, with one perfect trigonal prismatic sheet of 12 formula units between the two faces of a film of the insulator. The film was melted and quenched alone by the learned potential PET-MAD, with every mass set to 25 u, and four hydrogens on each face, which extra anions balance (two H₂O in an oxide). Restraints kept it within 21 Å, the anions apart, and each hydrogen on an anion near its face. That potential, with D3's dispersion, laid the sheet on the film and set the stack's height. Then r²SCAN+rVV10 relaxed its atoms for up to about eight steps at Γ, and r²SCAN at one other k-point lined up the sheet and the film's middle by the potentials at their atoms. The insulator's edges are medians over 6 cells of the glass alone, which PET-MAD quenched and r²SCAN relaxed. They are from PBE0 with 1/ε∞ of exact exchange, in one snapshot of PET-MAD's zero-point and 300 K vibrations. The sheet is cut from the 2H crystal, as r²SCAN+rVV10 relaxes that. Its edges are the free sheet's in HSE06, each moved as spin–orbit coupling moves r²SCAN's. The code is our DFT code, but for the crystal, the spin–orbit shifts and the glass's ε∞, which are VASP's.", "check_against_measurements": {"summary": "This method failed its check, against 20 barriers for holes by photoemission on MoS₂ and WS₂ of one or more layers. A change of insulator was 1.31 eV off (root mean square), where 0.5 was allowed and predicting no change gives 1.28. The values were 1.0 eV off, and the worst, one each of TiO₂ and ZnO, 2.5 eV. Three changes of channel on silica were 0.95 eV off, against 0.57. Six conduction edges by internal photoemission were from 0.4 eV too low to 1.4 eV too high. These figures are from before hydrogen was tethered to the anions in the melt. The channel's gap, which the barrier for electrons subtracts, is unchecked, as are the density, the permittivity and the bonds.", "properties": {}}, "caveats": ["The barriers rest on the dipoles of the film's faces, which the potential and the assumed amount of hydrogen set, and the standard errors leave that out. The potential feels no long-range field, and nothing keeps a film unpolarised. So a stack's barriers are for the film's middle, between faces whose own can differ by 2 eV. An insulator that is grown on a sheet may meet it quite differently, and its screening of the sheet's gap isn't included.", "A stack has a gap if r²SCAN gives it over 0.3 eV at its one k-point. The others are averaged in, and the mean is unsound if they are the majority.", "By our own rule, a cell is partly crystallised if its cations' strongest Bragg peak is over half a perfect crystal's. Glassy ones have 0.15 to 0.4 of it, and some lie between.", "The hybrid's gaps of these glasses can miss those of real films by about 2 eV either way. Silica's is 9.9 eV against a measured 8.9 (Afanas'ev and Stesmans, 2000).", "The quick quench leaves defects in some films, such as molecules of water, or silicon with under four anions."], "this_stack": {"electron_barrier_ev": 1.411, "hole_barrier_ev": 2.072, "r2scan_gap_at_one_k_point_ev": 2.135}, "mean_of_all_stacks": {"electron_barrier_ev": 1.237, "hole_barrier_ev": 2.247, "percent_with_a_gap": 100.0}, "partly_crystallised": false, "strongest_bragg_peak_of_the_cations": 0.429, "closest_pair_across_without_hydrogen": {"atoms": "S–O", "angstrom": 2.98}, "hydrogens_on_no_anion": 0, "oxygens_with_two_or_more_hydrogens": 2, "quench_ps": 14.1, "structure_from_learned_potential": {"lattice_angstrom": [[11.0, 0.0, 0.0], [-5.5, 9.526, 0.0], [0.0, 0.0, 26.67]], "sites_fractional": [["Mo", 0.1636, 0.6648, 0.0483], ["S", 0.8291, 0.331, 0.9902], ["S", 0.8294, 0.3316, 0.1068], ["Mo", 0.3302, 0.9985, 0.0484], ["S", 0.996, 0.6651, 0.9902], ["S", 0.9961, 0.6635, 0.1058], ["Mo", 0.1637, 0.1653, 0.0484], ["S", 0.8295, 0.8316, 0.9901], ["S", 0.8293, 0.832, 0.1064], ["Mo", 0.3314, 0.4988, 0.0488], ["S", 0.9965, 0.1649, 0.9901], ["S", 0.9964, 0.1654, 0.1066], ["Mo", 0.4961, 0.8311, 0.0486], ["S", 0.1646, 0.4977, 0.9907], ["S", 0.1632, 0.4982, 0.1067], ["Mo", 0.4967, 0.3315, 0.0486], ["S", 0.1638, 0.9985, 0.9902], ["S", 0.1636, 0.999, 0.1065], ["Mo", 0.6625, 0.6649, 0.0483], ["S", 0.331, 0.3323, 0.9904], ["S", 0.3304, 0.3318, 0.1069], ["Mo", 0.8293, 0.9982, 0.0484], ["S", 0.4965, 0.6652, 0.9903], ["S", 0.4972, 0.6657, 0.1069], ["Mo", 0.6625, 0.1645, 0.0486], ["S", 0.3302, 0.8318, 0.9902], ["S", 0.3294, 0.8318, 0.1067], ["Mo", 0.8288, 0.4973, 0.0481], ["S", 0.4967, 0.1651, 0.9904], ["S", 0.4963, 0.1649, 0.1068], ["Mo", 0.9964, 0.8319, 0.0484], ["S", 0.6621, 0.498, 0.9901], ["S", 0.6633, 0.499, 0.1067], ["Mo", 0.996, 0.3311, 0.0484], ["S", 0.6622, 0.9981, 0.9903], ["S", 0.6628, 0.9982, 0.1068], ["O", 0.036, 0.5164, 0.7868], ["O", 0.6249, 0.1482, 0.4144], ["O", 0.785, 0.9475, 0.3967], ["O", 0.8413, 0.5666, 0.3754], ["O", 0.7455, 0.7882, 0.258], ["Ta", 0.4235, 0.5159, 0.5097], ["O", 0.3381, 0.3375, 0.5543], ["O", 0.5691, 0.8729, 0.3168], ["O", 0.6498, 0.6936, 0.7326], ["O", 0.0036, 0.811, 0.196], ["Ta", 0.3202, 0.7736, 0.4504], ["Ta", 0.6847, 0.5177, 0.4185], ["O", 0.1413, 0.0455, 0.5529], ["O", 0.0902, 0.5959, 0.8883], ["O", 0.055, 0.0687, 0.6456], ["Ta", 0.1683, 0.1915, 0.5111], ["O", 0.4894, 0.2609, 0.7393], ["Ta", 0.5634, 0.0261, 0.362], ["O", 0.0395, 0.233, 0.5499], ["O", 0.0349, 0.1062, 0.456], ["O", 0.2028, 0.9336, 0.6688], ["O", 0.3815, 0.8559, 0.5167], ["O", 0.8856, 0.0623, 0.7258], ["O", 0.9888, 0.0443, 0.2171], ["O", 0.4345, 0.0153, 0.7077], ["O", 0.9108, 0.9727, 0.3178], ["O", 0.6336, 0.9427, 0.7744], ["Ta", 0.6633, 0.8188, 0.5714], ["O", 0.6353, 0.6822, 0.3684], ["La", 0.7345, 0.2329, 0.492], ["O", 0.7281, 0.1334, 0.3219], ["O", 0.4559, 0.7938, 0.7044], ["Ta", 0.643, 0.7952, 0.4395], ["O", 0.863, 0.8648, 0.5732], ["Ta", 0.5418, 0.7442, 0.7733], ["O", 0.2315, 0.4018, 0.4832], ["O", 0.695, 0.8918, 0.5002], ["Ta", 0.1128, 0.4107, 0.4119], ["O", 0.9642, 0.3441, 0.4544], ["O", 0.572, 0.2531, 0.5519], ["O", 0.1506, 0.659, 0.4935], ["O", 0.057, 0.2976, 0.7646], ["O", 0.9566, 0.2505, 0.6511], ["Ta", 0.3627, 0.2954, 0.4033], ["O", 0.1574, 0.5465, 0.5868], ["Ta", 0.9952, 0.0416, 0.3882], ["O", 0.2144, 0.1273, 0.3706], ["O", 0.2025, 0.1545, 0.7278], ["O", 0.6658, 0.9714, 0.5966], ["O", 0.4715, 0.6709, 0.5556], ["O", 0.1669, 0.643, 0.7031], ["Ta", 0.014, 0.3538, 0.591], ["O", 0.5872, 0.5222, 0.5431], ["O", 0.0993, 0.7926, 0.5784], ["O", 0.7277, 0.4262, 0.4637], ["O", 0.8501, 0.4054, 0.2879], ["Ta", 0.1991, 0.9264, 0.3532], ["O", 0.542, 0.3651, 0.375], ["O", 0.7694, 0.5309, 0.7276], ["O", 0.8096, 0.9406, 0.8663], ["O", 0.7591, 0.3099, 0.8005], ["Ta", 0.9138, 0.2796, 0.3116], ["Ta", 0.9407, 0.4653, 0.8485], ["O", 0.9946, 0.2681, 0.2558], ["Ta", 0.1707, 0.4979, 0.7437], ["Ta", 0.2193, 0.7301, 0.5573], ["O", 0.3509, 0.8237, 0.6152], ["O", 0.3396, 0.5946, 0.7773], ["La", 0.6742, 0.0165, 0.6827], ["Ta", 0.9534, 0.5833, 0.32], ["Ta", 0.7267, 0.6404, 0.6771], ["O", 0.7316, 0.6908, 0.455], ["O", 0.2254, 0.6064, 0.4116], ["Ta", 0.7086, 0.8296, 0.3217], ["O", 0.5911, 0.7228, 0.8347], ["O", 0.9075, 0.6947, 0.2838], ["O", 0.8603, 0.3471, 0.5671], ["O", 0.3898, 0.2231, 0.6368], ["O", 0.8124, 0.5266, 0.8676], ["O", 0.0931, 0.5921, 0.2503], ["O", 0.7259, 0.2463, 0.6952], ["Ta", 0.6853, 0.34, 0.7416], ["O", 0.0094, 0.222, 0.3665], ["Ta", 0.336, 0.1227, 0.6948], ["O", 0.27, 0.8919, 0.4199], ["Ta", 0.9601, 0.8865, 0.2528], ["O", 0.1399, 0.7397, 0.3362], ["O", 0.5103, 0.8717, 0.4116], ["Ta", 0.0615, 0.1958, 0.6996], ["O", 0.491, 0.4581, 0.4516], ["La", 0.8437, 0.1294, 0.8082], ["Ta", 0.5178, 0.3591, 0.5841], ["Ta", 0.0289, 0.9124, 0.6076], ["O", 0.031, 0.4532, 0.3524], ["O", 0.1329, 0.9534, 0.2898], ["O", 0.276, 0.3934, 0.3855], ["O", 0.0247, 0.8863, 0.3887], ["O", 0.6382, 0.4715, 0.6391], ["O", 0.4518, 0.6693, 0.4621], ["O", 0.9246, 0.3019, 0.8708], ["Ta", 0.3112, 0.8235, 0.6812], ["O", 0.9088, 0.763, 0.6576], ["O", 0.6521, 0.7308, 0.6357], ["O", 0.2013, 0.4035, 0.6894], ["O", 0.3075, 0.1965, 0.4657], ["O", 0.4027, 0.0242, 0.3377], ["H", 0.1926, 0.6483, 0.2564], ["H", 0.0743, 0.4997, 0.2396], ["H", 0.0044, 0.7248, 0.2013], ["H", 0.9936, 0.1335, 0.2275], ["H", 0.7158, 0.4922, 0.8596], ["H", 0.8395, 0.9304, 0.8993], ["H", 0.1448, 0.5868, 0.9148], ["H", 0.7223, 0.8464, 0.8574]]}, "structure_after_r2scan": {"lattice_angstrom": [[11.0, 0.0, 0.0], [-5.5, 9.526, 0.0], [0.0, 0.0, 26.67]], "sites_fractional": [["Mo", 0.1178, 0.655, 0.0416], ["S", 0.7841, 0.3215, 0.9829], ["S", 0.7843, 0.3217, 0.1], ["Mo", 0.2843, 0.9886, 0.0414], ["S", 0.9516, 0.6557, 0.9832], ["S", 0.9504, 0.6538, 0.0997], ["Mo", 0.1178, 0.1556, 0.0414], ["S", 0.7852, 0.8219, 0.9836], ["S", 0.7851, 0.822, 0.1004], ["Mo", 0.285, 0.4885, 0.0419], ["S", 0.9506, 0.1548, 0.9828], ["S", 0.9513, 0.1555, 0.1003], ["Mo", 0.4511, 0.8217, 0.0417], ["S", 0.1184, 0.4881, 0.9836], ["S", 0.1175, 0.488, 0.1002], ["Mo", 0.4509, 0.3217, 0.0415], ["S", 0.1177, 0.9887, 0.9829], ["S", 0.1185, 0.9901, 0.0999], ["Mo", 0.6177, 0.655, 0.0417], ["S", 0.2847, 0.3223, 0.983], ["S", 0.2845, 0.3214, 0.1003], ["Mo", 0.7846, 0.9888, 0.0418], ["S", 0.451, 0.6551, 0.9832], ["S", 0.4516, 0.6554, 0.1004], ["Mo", 0.6177, 0.1549, 0.0415], ["S", 0.2845, 0.8216, 0.983], ["S", 0.2841, 0.822, 0.1002], ["Mo", 0.7842, 0.4882, 0.0413], ["S", 0.4513, 0.1552, 0.983], ["S", 0.451, 0.155, 0.1], ["Mo", 0.952, 0.8222, 0.0419], ["S", 0.6172, 0.4883, 0.9829], ["S", 0.6179, 0.4882, 0.1001], ["Mo", 0.9507, 0.3213, 0.0415], ["S", 0.6178, 0.9881, 0.983], ["S", 0.6179, 0.9886, 0.1003], ["O", 0.0288, 0.5079, 0.7828], ["O", 0.6547, 0.1541, 0.4206], ["O", 0.8109, 0.952, 0.3994], ["O", 0.8674, 0.5811, 0.377], ["O", 0.7771, 0.8011, 0.2617], ["Ta", 0.4387, 0.522, 0.512], ["O", 0.3622, 0.3412, 0.555], ["O", 0.5988, 0.8831, 0.3222], ["O", 0.6545, 0.69, 0.7402], ["O", 0.0269, 0.8253, 0.195], ["Ta", 0.3447, 0.7832, 0.4535], ["Ta", 0.7108, 0.5293, 0.4203], ["O", 0.1523, 0.0395, 0.5549], ["O", 0.0884, 0.6035, 0.8832], ["O", 0.0559, 0.0573, 0.6447], ["Ta", 0.1868, 0.1906, 0.515], ["O", 0.4933, 0.2668, 0.7416], ["Ta", 0.591, 0.036, 0.3671], ["O", 0.0783, 0.2498, 0.5578], ["O", 0.0541, 0.1089, 0.46], ["O", 0.2096, 0.9424, 0.667], ["O", 0.4062, 0.8629, 0.519], ["O", 0.8821, 0.0386, 0.7275], ["O", 0.0215, 0.0602, 0.2216], ["O", 0.4274, 0.0146, 0.7139], ["O", 0.9409, 0.9819, 0.3213], ["O", 0.6389, 0.9411, 0.7725], ["Ta", 0.6727, 0.804, 0.5748], ["O", 0.6628, 0.687, 0.3712], ["La", 0.7726, 0.2585, 0.4981], ["O", 0.7552, 0.143, 0.3268], ["O", 0.4514, 0.7952, 0.7081], ["Ta", 0.6679, 0.803, 0.4429], ["O", 0.8708, 0.842, 0.5755], ["Ta", 0.5313, 0.7407, 0.7708], ["O", 0.2513, 0.405, 0.4843], ["O", 0.7147, 0.889, 0.5046], ["Ta", 0.1404, 0.42, 0.4148], ["O", 0.9918, 0.3548, 0.4573], ["O", 0.6076, 0.2781, 0.5562], ["O", 0.1761, 0.6649, 0.4967], ["O", 0.0548, 0.2906, 0.7588], ["O", 0.9234, 0.2023, 0.6493], ["Ta", 0.3882, 0.304, 0.4083], ["O", 0.1872, 0.5517, 0.5906], ["Ta", 0.0247, 0.051, 0.3908], ["O", 0.238, 0.1355, 0.3745], ["O", 0.2079, 0.1658, 0.7245], ["O", 0.6808, 0.9618, 0.5969], ["O", 0.473, 0.674, 0.5585], ["O", 0.1631, 0.6476, 0.7009], ["Ta", 0.043, 0.3568, 0.6024], ["O", 0.6069, 0.5468, 0.5505], ["O", 0.1177, 0.7842, 0.5828], ["O", 0.7599, 0.4428, 0.4658], ["O", 0.8731, 0.4134, 0.2921], ["Ta", 0.2261, 0.9355, 0.3556], ["O", 0.5658, 0.3711, 0.3791], ["O", 0.781, 0.531, 0.733], ["O", 0.7712, 0.9283, 0.868], ["O", 0.7581, 0.2969, 0.8015], ["Ta", 0.94, 0.2898, 0.315], ["Ta", 0.9386, 0.4603, 0.8465], ["O", 0.0223, 0.2808, 0.2592], ["Ta", 0.1555, 0.4904, 0.7372], ["Ta", 0.246, 0.73, 0.5609], ["O", 0.3755, 0.8437, 0.6188], ["O", 0.3294, 0.5724, 0.7658], ["La", 0.6762, 0.0147, 0.68], ["Ta", 0.9811, 0.5936, 0.3223], ["Ta", 0.7402, 0.6453, 0.6845], ["O", 0.7544, 0.697, 0.4586], ["O", 0.2514, 0.6153, 0.4142], ["Ta", 0.7377, 0.8388, 0.3261], ["O", 0.5424, 0.7225, 0.8367], ["O", 0.9405, 0.7048, 0.2838], ["O", 0.9, 0.3643, 0.5741], ["O", 0.4097, 0.2307, 0.6377], ["O", 0.8038, 0.5105, 0.8679], ["O", 0.122, 0.5944, 0.2556], ["O", 0.7227, 0.244, 0.6959], ["Ta", 0.6878, 0.3381, 0.7438], ["O", 0.0345, 0.2305, 0.3702], ["Ta", 0.3436, 0.1318, 0.696], ["O", 0.2949, 0.9016, 0.4234], ["Ta", 0.9886, 0.8974, 0.2542], ["O", 0.1688, 0.7493, 0.3392], ["O", 0.5356, 0.8788, 0.4154], ["Ta", 0.0439, 0.1751, 0.697], ["O", 0.5156, 0.4621, 0.4568], ["La", 0.8417, 0.1211, 0.8087], ["Ta", 0.5404, 0.3735, 0.5879], ["Ta", 0.0402, 0.9006, 0.6092], ["O", 0.0568, 0.4625, 0.3556], ["O", 0.1606, 0.9617, 0.2924], ["O", 0.3029, 0.402, 0.3884], ["O", 0.0513, 0.8933, 0.3912], ["O", 0.6522, 0.4796, 0.6451], ["O", 0.4753, 0.6723, 0.4637], ["O", 0.9378, 0.3055, 0.8691], ["Ta", 0.3105, 0.8305, 0.6822], ["O", 0.9215, 0.7645, 0.6639], ["O", 0.6621, 0.7326, 0.6422], ["O", 0.1548, 0.394, 0.674], ["O", 0.3281, 0.1992, 0.4696], ["O", 0.4314, 0.0367, 0.3424], ["H", 0.2218, 0.6496, 0.2613], ["H", 0.1013, 0.5019, 0.244], ["H", 0.0209, 0.735, 0.1966], ["H", 0.0257, 0.1498, 0.2313], ["H", 0.7056, 0.4625, 0.876], ["H", 0.7996, 0.9104, 0.9002], ["H", 0.1703, 0.607, 0.8976], ["H", 0.6763, 0.841, 0.859]]}, "definitions": "The barrier for holes is the channel's valence edge less the insulator's, and that for electrons is the insulator's conduction edge less the channel's. By our own rule, the glass's valence edge passes over one filled level for every 20 anions, which in oxides usually puts it 0.2 to 0.7 eV under the highest, and with nitrogen can put it further. Its conduction edge passes over up to as many empty levels that are spread over fewer than ten atoms.", "run_times": ["r²SCAN and HSE06 on the channel in our DFT code, 2 runs (3 to 12 atoms): 8 to 30 s each on 16 vCPUs (AMD EPYC, Intel Xeon).", "melt, quench and vibrations of the glass with PET-MAD, 6 runs (102 atoms): 1,970 to 2,643 s each on 4 vCPUs (AMD EPYC).", "r²SCAN relaxation of the glass in our DFT code, 6 runs (102 atoms): 142 to 890 s each on 16 vCPUs (AMD EPYC, Intel Xeon).", "levels of the glass in our DFT code, once with HSE06 and twice with dielectric-dependent PBE0, 6 runs (102 atoms): 246 to 553 s each on 16 vCPUs (AMD EPYC).", "melt and quench of the film with PET-MAD, 16 runs (114 atoms): 677 to 2,527 s each on 4 vCPUs (AMD EPYC, Intel Xeon).", "relaxation of the sheet on the film with PET-MAD and D3, 16 runs (150 atoms): 354 to 750 s each on 4 vCPUs (AMD EPYC).", "r²SCAN+rVV10 relaxation of the stack in our DFT code, 16 runs (150 atoms): 63 to 152 s each on 16 vCPUs (AMD EPYC, Intel Xeon)."]}